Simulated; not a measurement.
{"formula": "VNiGa2", "space_group": "P4/mmm", "property": "magnetic ground state among collinear orders", "method": {"name": "r²SCAN", "program": "dft", "known_error": "On metals of V to Ni other than oxides and halides in our tests, it told rightly whether a magnet has a net moment or is an antiferromagnet in 82 of 96, made strong magnets' net moments 14% too large on average, and gave moments to 13 of 22 that have no magnetic order. Its competing phases and elements may have used any of our builds. Put on one zero, their energies agreed within 0.13 meV per atom in nine of ten, but about one magnetic run in fifty ended in another state."}, "notes": ["The moments are spins alone, and a site's is that within a sphere whose radius is about 0.4 of its atom's shortest bond.", "Plain r²SCAN's moments in the antiferromagnetic metals that we tested were about right where the measured ones are large, but 1 to 2 μB too high where those are about 2 μB or less. Plain r²SCAN also gives moments, small or large, to many metals that have no magnetic order."], "caution": "Some of these results are doubtful; see the notes after them.", "structure": {"cell": {"a": 2.689, "c": 7.216}, "sites": [["V", "1a", 0, 0, 0], ["Ni", "1b", 0, 0, 0.5], ["Ga", "2h", 0.5, 0.5, 0.2737]], "relaxed_in": "r²SCAN", "starting_structure": "a calculated one from the Alexandria database"}, "values": {"magnetic_order": "antiferromagnetic", "kind_of_order_is_decided_in_this_method": true, "net_moment_μB_per_formula_unit": 0.0, "site_moments_μB": {"V": [1.43, -1.43], "Ni": [0.2, -0.2]}, "list_of_orders": [{"order": "the ground state's order (spins opposed in all of the V–V pairs at 2.69 Å and none at 7.22 Å)", "energy_meV_per_magnetic_atom": -106}, {"order": "spins opposed in half of the V–V pairs at 2.69 Å and all at 7.22 Å (0.8 μB on V)", "energy_meV_per_magnetic_atom": -30}, {"order": "spins opposed in all of the V–V pairs at 2.69 Å and all at 7.22 Å", "energy_meV_per_magnetic_atom": -16.4}, {"order": "spins opposed in none of the V–V pairs at 2.69 Å and all at 7.22 Å (0.2 μB on V)", "energy_meV_per_magnetic_atom": -1.3}, {"order": "parallel spins (0.2 μB on V)", "energy_meV_per_magnetic_atom": 0}]}, "ground_state": {"method": "r²SCAN", "program": "dft", "energy_above_hull_meV_per_atom": 40}, "notes_on_the_results": {"notes": ["By their coarse meshes of k-points, the list's energies can be several meV off.", "Spins are opposed in all of the V–V pairs at 2.69 Å and in none at 3.80 Å. The spins form alternating (110) layers, 1.9 Å apart. Only some starts reach its moments, and DFT often gives such a metal moments that the real one lacks, so this one's may not be real.", "This is the lowest state found from 14 collinear starts. The list's distances and energies, per V, are from rougher runs with fewer k-points, on one structure close to the final one. With the two compared states relaxed and with the full k-points, this state lies 84 meV per V below the state without moments."]}}